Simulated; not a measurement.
{"formula": "CoRu4Al5", "space_group": "P4/mmm", "property": "magnetic ground state among collinear orders", "method": {"name": "r²SCAN", "program": "dft", "known_error": "On metals of V to Ni other than oxides and halides in our tests, it told rightly whether a magnet has a net moment or is an antiferromagnet in 82 of 96, made strong magnets' net moments 14% too large on average, and gave moments to 13 of 22 that have no magnetic order. Its competing phases and elements may have used any of our builds. Put on one zero, their energies agreed within 0.13 meV per atom in nine of ten, but about one magnetic run in fifty ended in another state."}, "notes": ["The moments are spins alone, and a site's is that within a sphere whose radius is about 0.4 of its atom's shortest bond.", "r²SCAN puts the magnetic metals Cr, Fe and Co too low in energy beside many of their compounds, so one that has been made can seem unstable, most of all where that element is among its competing phases.", "Plain r²SCAN's moments in the antiferromagnetic metals that we tested were about right where the measured ones are large, but 1 to 2 μB too high where those are about 2 μB or less. Plain r²SCAN also gives moments, small or large, to many metals that have no magnetic order."], "caution": "Some of these results are doubtful; see the notes after them.", "values": {"magnetic_order": "antiferromagnetic", "kind_of_order_is_decided_in_this_method": true, "net_moment_μB_per_formula_unit": 0.0, "site_moments_μB": {"Co": [0.73, -0.73]}, "list_of_orders": [{"order": "the ground state's order (spins opposed in half of the Co–Co pairs at 2.96 Å and none at 14.75 Å)", "energy_meV_per_magnetic_atom": -13.8}, {"order": "spins opposed in half of the Co–Co pairs at 2.96 Å and all at 14.75 Å", "energy_meV_per_magnetic_atom": -12.2}, {"order": "spins opposed in half of the Co–Co pairs at 2.96 Å and half at 14.75 Å", "energy_meV_per_magnetic_atom": -10.5}, {"order": "parallel spins (0.2 μB on Co)", "energy_meV_per_magnetic_atom": 0}]}, "structure": {"cell": {"a": 2.961, "c": 14.755}, "sites": [["Co", "1a", 0, 0, 0], ["Ru", "2g", 0, 0, 0.1941], ["Ru", "2g", 0, 0, 0.3984], ["Al", "1d", 0.5, 0.5, 0.5], ["Al", "2h", 0.5, 0.5, 0.0948], ["Al", "2h", 0.5, 0.5, 0.2964]], "relaxed_in": "r²SCAN", "starting_structure": "a calculated one from the Alexandria database"}, "ground_state": {"method": "r²SCAN", "program": "dft", "energy_above_hull_meV_per_atom": 14}, "notes_on_the_results": {"notes": ["By their coarse meshes of k-points, the list's energies can be several meV off.", "Spins are opposed in half of the Co–Co pairs at 2.96 Å and in all at 4.19 Å. The spins form alternating (100) layers, 3.0 Å apart.", "This is the lowest state found from nine collinear starts. The list's distances and energies, per Co, are from rougher runs with fewer k-points, on the structure relaxed from parallel spins. With the two compared states relaxed and with the full k-points, this state lies 15.1 meV per Co below parallel spins. The list leaves out the state without moments, which lies at +0.5.", "In its magnetic order, a distortion strains the crystal by up to 0.3%, which is averaged out in the structure that is given."]}}